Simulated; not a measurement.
{"formula": "La3NpO4Cl4", "space_group": "P4mm", "property": "effective masses", "method": {"name": "r²SCAN without spin–orbit coupling or phonons, as the bare bands' conductivity masses, averaged over each edge's carriers at 300 K", "program": "The DFT code and BoltzTraP2 26.3.1"}, "notes": ["A carrier's mass is the harmonic mean over directions.", "The distance to the next band is the least at one k-point, among the states within 0.1 eV of the edge.", "The masses are averaged over magnetic domains.", "A density-of-states mass is that of one band with both spins which would hold as many carriers.", "The moments are held in their order, which a real crystal may have lost at 300 K. Another order, even of nearly the same energy, can halve or double a heavy mass.", "Values are capped at 50 mₑ. A heavier mass is only rough, and the interpolation's noise can make it far too light.", "In reality an actinide's 5f bands are much changed by spin–orbit coupling and by correlation, which are left out, so the figures for any edge that is made of them are only a rough guide.", "Coordinates of k are in the reciprocal axes of the conventional cell.", "The remaining notes are on the crystal's structure and ground state.", "A partly filled 5f shell has several states in r²SCAN, and a calculation can end in one that is up to 0.1 eV per atom above the lowest, with another gap and another ranking of the magnetic orders.", "The ground state's moments on neptunium are the spins alone, without the orbital moments that spin–orbit coupling brings. The real moments on neptunium, and their order, may be quite different, or they may vanish.", "r²SCAN puts the filled 5f levels of neptunium too high and the empty ones too low, so the real gap may be much wider than r²SCAN's, as it was by 1.5 to 2 eV in our tests of three dioxides.", "With spin–orbit coupling a gap in r²SCAN is usually too narrow, so it needn't be nearer the real one than the gap without.", "r²SCAN can choose the wrong magnetic order, or give one to a crystal that really has none."], "caution": "Some of these results are doubtful; see the notes after them.", "structure": {"cell": {"a": 4.092, "c": 13.871}, "sites": [["La", "1a", 0, 0, 0], ["La", "1a", 0, 0, 0.4951], ["La", "1b", 0.5, 0.5, 0.6716], ["Np", "1b", 0.5, 0.5, 0.1747], ["O", "2c", 0.5, 0, 0.0884], ["O", "2c", 0.5, 0, 0.5837], ["Cl", "1a", 0, 0, 0.2677], ["Cl", "1a", 0, 0, 0.7699], ["Cl", "1b", 0.5, 0.5, 0.3978], ["Cl", "1b", 0.5, 0.5, 0.9034]], "relaxed_in": "r²SCAN", "starting_structure": "a calculated one, made by putting other elements into a structure from the Materials Project or the Crystallography Open Database and relaxing it with the learned potential PET-OMat"}, "values": {"electron_mass_mₑ": 3.0, "electron_masses_by_direction_mₑ": {"in the ab plane": 2.1, "along c": 21}, "electron_density_of_states_mass_mₑ": 2.7, "effective_density_of_conduction_states_at_300_K_per_cm3": 1.1e+20, "conduction_bottom_at": "Z", "distance_to_the_next_conduction_band_of_its_spin_eV": 0.01, "distance_to_the_conduction_bottom_of_the_other_spin_eV": 0.02, "hole_mass_mₑ": 4.6, "hole_masses_by_direction_mₑ": {"in the ab plane": 3.0, "along c": "over 50"}, "hole_density_of_states_mass_mₑ": 2.7, "effective_density_of_valence_states_at_300_K_per_cm3": 1.1e+20, "valence_top_at": "M", "distance_to_the_next_valence_band_of_its_spin_eV": 0.3, "distance_to_the_valence_top_of_the_other_spin_eV": "over 3"}, "ground_state": {"method": "r²SCAN", "program": "dft", "energy_above_hull_meV_per_atom": 18, "magnetic_order": "ferromagnetic", "kind_of_order_is_decided_in_this_method": false}, "notes_on_the_results": {"notes": ["Spin–orbit coupling, which is left out, takes much of r²SCAN's gap, so the real masses may be far from these, and even several times lighter.", "Holes, whose edge lies at M: 3.04 mₑ in the ab plane and over 84000 along c, with a harmonic mean of 4.56. Their density-of-states mass, that of one band with both spins which would hold as many carriers as all their valleys do, is 2.70 mₑ. At the edge's own wavevector, the next band of its spin lies 0.44 eV lower. Among the states within 0.1 eV of the edge, that vertical distance falls to about 0.30 eV. The other spin's edge lies about 3.61 eV lower.", "HSE06 puts the conduction bottom at Γ, so the electrons' masses may differ from these.", "HSE06 puts the valence top near k = (0.5, 0.33, 0.5), so the holes' masses may differ from these.", "The gap of these bands, 0.99 eV, is well under HSE06's, 2.70, so their edges may be other states than the real ones, or have other shapes."], "on_the_method": {"known_error": "We have no test on magnets or on bands as narrow as its holes', whose masses depend strongly on the functional, and whose real carriers often hop as small polarons."}}, "run_times": {"this_property": ["r²SCAN single point with band energies, 5 runs (12 atoms, 168 k-points, spin-polarised): from 39 s (bands at 97 k-points) to 2.7 min (bands at 320 k-points) on 16 vCPUs, summing to 6.9 min.", "r²SCAN single point with band energies (12 atoms, 168 k-points, bands at 2 k-points, spin-polarised): 1.9 min on 4 vCPUs (AMD EPYC).", "BoltzTraP2, band interpolation and Boltzmann transport (12 atoms, 10 bands, 275 irreducible k-points): 5 s on 4 vCPUs (AMD EPYC).", "Together these used 2.0 vCPU-hours."]}}